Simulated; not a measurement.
{"property": "hyperfine couplings of a paramagnetic defect, as ESR and ENDOR would see them", "host": "zinc-blende GaAs", "formula": "GaAs", "defect": "Ga on a site of As next to a vacancy of As", "symbol": "Ga_As–v_As", "charge": 0, "spin_S": "1/2", "method": "Every coupling is calculated by DFT, and not measured, in the plane-wave PAW program VASP 6.6.1 (a patched build), with the tensors as in Szász, Hornos, Marsman and Gali (Phys. Rev. B 88, 075202). Each is under its method's name: the screened hybrid HSE06; DD-PBE0, an unscreened hybrid with a share of 1/ε∞ = 0.086 of exact exchange (with ε∞ from r²SCAN in our DFT code); the meta-GGA r²SCAN; or the GGA PBEsol. With less exact exchange a trapped carrier tends to spread further. The cell has 216 sites, on r²SCAN's lattice from our DFT code, with one mean-value k-point, a cutoff of 280 eV and the PAW files As_GW and Ga_GW. The starting structure and the spin came from an earlier search over sites, shapes and spins, in r²SCAN and HSE06 in our DFT code. HSE06 relaxed it at that spin, aiming at forces under 0.05 eV/Å. Each method was then made self-consistent at that one structure and spin, from HSE06's orbitals. To show the one k-point's error, which is probably smaller in the hybrids, PBEsol was also run on a 2×2×2 Monkhorst–Pack mesh. It leaves out the frozen core's polarisation at As and Ga. No quadrupole coupling is given for Ga, as the field gradient there depends too much on the PAW file or on spin–orbit coupling. The calculation is scalar-relativistic, with no spin–orbit coupling, and so has no g shift and no orbital term. It has no vibrations either. Nuclear spins, moments and abundances are from EasySpin's table, after Stone (IAEA INDC(NDS)-0658 and 0650).", "lab_check": "For nuclei other than transition-metal guests' own, the method passed its check against 73 measured couplings of 45 centres: HSE06's median error in a coupling's size was 7%, with 65 within 30%. DD-PBE0's was 7%, r²SCAN's 10% and PBEsol's 19%. HSE06's median error in 16 measured quadrupole couplings' sizes was 8%, and 58 of 71 centres had the point group of their source's model. Signs weren't checked, and many of the measured values were read from abstracts or from others' tables. Another 8 measured centres have no finished calculation.", "known_error": "In tests in HSE06 on a few centres, the largest coupling of the atom with the most spin changed by up to 7% in a cell twice as large (5 centres, in SiC, AlN, Si₃N₄ and HfO₂), by up to 3% with a higher cutoff and finer grids (9 centres), and by under 1% when relaxed further (10). In the first two of those tests, weaker couplings changed by up to 11% and 6%. All of those were at the Γ point. For five more centres in smaller cells of InGaZnO₄, In₂O₃ and ZnO, three of them at a mean-value point, the higher cutoff and finer grids changed none by over 4%. In narrower gaps the spin reaches further, and the errors are larger: for Se⁺ in Si, in PBEsol, 512 sites on a mesh changed the nearest Si's coupling by about 20%, and a weaker one by over a factor of two. Each PAW file was tested on a few small radicals or free ions, against all-electron X2C in PySCF in the same functional, with the coupling's operator by our own code. Each isotope below has VASP's error in a for the worst test with s-like spin, and for the worst with pure p or d spin, whose a comes from polarisation alone, where there was such a test. Those errors are percentages of the all-electron HSE06 value, and a positive one lies on the side away from zero. With p or d spin, much of r²SCAN's and PBEsol's difference from HSE06 in a is this error in the core's treatment, so b and the atoms' spins compare the functionals more fairly. The field gradients weren't tested in that way. Quadrupole couplings of B, Zn, Ga, Ge and In may be somewhat off. Searching 61 defects again, with three times the random moves, found a lower state at 7 of their 183 stable charges (4%).", "definitions": "Couplings are for H = S·A·I, with the state's whole spin S, and include the sign of the isotope's magnetic moment. The isotropic part a is the contact term. The axial part b is half of the dipolar principal value of largest size, so an axial tensor has a + 2b along its axis and a − b across it. At g = 2, 28.0 MHz splits a line by 1 mT. Vzz is the electric field gradient's principal value of largest size, and η is |Vxx − Vyy|/|Vzz|. In the methods other than HSE06, b and Vzz are from the principal values whose axes lie nearest to HSE06's. An atom's spin is the net spin, in electrons, of all the space that is nearer to it than to any other atom, so a vacancy's is shared among its neighbours. The parts by angular momentum are those within its PAW sphere, which misses much of a diffuse orbital and can take in some of a neighbour's. Places are in Å from the defect's middle. They and the axes are in the Cartesian frame of the primitive cell below. A small v is a vacancy.", "structure_in_HSE06": {"in_words": "One Ga lies 0.44 Å from a 4-fold site of As, with 4 Ga at 2.41 to 2.58 Å. A 4-fold site of As is empty, 3.58 Å from the Ga. Of the host's other atoms, these have drawn together: Ga–Ga from 4.01 to 2.80 Å. A host's atom between the sites, with an empty site beside it, has sometimes just swung aside, with its bonds whole.", "atoms_as_element_x_y_z_spin": ["Ga 1.28 0.01 -1.25 0.24", "Ga -0.35 1.16 0.28 0.02", "Ga -2.31 1.36 2.27 -0.01", "Ga 2.98 -1.31 -0.17 0.02", "Ga 0.16 -1.28 -3.05 0.13", "Ga 2.80 1.29 -2.90 0.14", "Ga -2.90 -1.64 -0.42 0.01", "Ga 0.43 -1.70 2.91 0.00"]}, "spin_on_all_atoms_by_element": {"HSE06": {"As": 0.34, "Ga": 0.66}, "DD-PBE0": {"As": 0.37, "Ga": 0.62}, "r²SCAN": {"As": 0.37, "Ga": 0.63}, "PBEsol": {"As": 0.41, "Ga": 0.59}, "PBEsol on the mesh": {"As": 0.4, "Ga": 0.6}}, "isotopes": {"⁶⁹Ga": {"I": "3/2", "γ/2π_MHz/T": 10.248, "Q_barn": 0.171, "natural_abundance_percent": 60.108, "tests_on_radicals": {"with s-like spin": {"all_electron_a_in_HSE06_MHz": 1783, "VASP's_error_percent": {"HSE06": 1, "r²SCAN": -4, "PBEsol": 1}}, "with pure p spin": {"all_electron_a_in_HSE06_MHz": -310, "VASP's_error_percent": {"HSE06": 6, "r²SCAN": 39, "PBEsol": 2}}, "VASP's_error_in_b_in_HSE06_percent": 3}}, "⁷⁵As": {"I": "3/2", "γ/2π_MHz/T": 7.315, "Q_barn": 0.314, "natural_abundance_percent": 100.0, "tests_on_radicals": {"with s-like spin": {"all_electron_a_in_HSE06_MHz": 1127, "VASP's_error_percent": {"HSE06": 2, "r²SCAN": -3, "PBEsol": 3}}, "with pure p spin": {"all_electron_a_in_HSE06_MHz": -25.0, "VASP's_error_percent": {"HSE06": 43, "r²SCAN": 218, "PBEsol": -30}}, "VASP's_error_in_b_in_HSE06_percent": 1}}}, "about_the_shells": "No symmetry was imposed on the runs. The approximate point group has those of the crystal's operations that keep the nearby atoms within 0.07 Å (0.2 Å in a flexible network, if its bonds match), and the main spins and their couplings within 15%, in HSE06 or on a mesh if one was run. Spins and tensors are averaged over it, since the supercell and its k-point often have less symmetry than the defect. Where they split like nuclei by more than that, the group found is too low. A shell is the nuclei of one element that lie about as far from the defect's middle and whose principal values match within about 5% of the largest, by symmetry or by chance. Its values are their mean, and its place, neighbours and axis are those of one of them. Only the defect's own atoms, those with the most spin and the most strongly coupled are given, and none that lies nearly as close to the defect's image in the next cell. The values are for one frozen structure, whose spin can be gathered on fewer atoms than ESR finds. A real centre that hops or tunnels between like distortions shows their average, and one on another of the host's sites may differ.", "approximate_point_group": "C1", "shells": [{"nucleus": "⁶⁹Ga", "count": 1, "role": "the defect's own and the one with the most spin in HSE06", "place_Å": "1.28 0.01 -1.25", "neighbours": "4 Ga at 2.41 to 2.58 Å", "spin_on_each_atom": {"HSE06": 0.237, "DD-PBE0": 0.215, "r²SCAN": 0.222, "PBEsol": 0.191, "PBEsol on the mesh": 0.19}, "spin_in_its_sphere_in_HSE06": {"s": 0.001, "p": 0.188, "d": 0.016}, "isotropic_a_MHz": {"DD-PBE0": -36.2, "PBEsol": -3.33, "PBEsol on the mesh": -5.9}, "axial_b_MHz": {"HSE06": 72.7, "DD-PBE0": 66.0, "r²SCAN": 72.4, "PBEsol": 57.8, "PBEsol on the mesh": 55.1}, "principal_values_in_HSE06_MHz": [-133, -126, 88.7], "axis_of_b_in_HSE06": "0.28 0.95 0.13"}, {"nucleus": "⁶⁹Ga", "count": 1, "place_Å": "2.80 1.29 -2.90", "from_the_nearest_atom_with_the_most_spin_Å": 2.58, "neighbours": "3 As at 2.47 to 2.50 Å and 1 Ga at 2.58 Å", "spin_on_each_atom": {"HSE06": 0.137, "DD-PBE0": 0.117, "r²SCAN": 0.123, "PBEsol": 0.101, "PBEsol on the mesh": 0.109}, "spin_in_its_sphere_in_HSE06": {"s": 0.034, "p": 0.084, "d": 0.006}, "isotropic_a_MHz": {"HSE06": 512, "DD-PBE0": 437, "r²SCAN": 445, "PBEsol": 386, "PBEsol on the mesh": 421}, "axial_b_MHz": {"HSE06": 36.1, "DD-PBE0": 29.9, "r²SCAN": 33.6, "PBEsol": 24.5, "PBEsol on the mesh": 26.7}, "principal_values_in_HSE06_MHz": [585, 479, 473], "axis_of_b_in_HSE06": "-0.60 -0.50 0.62"}, {"nucleus": "⁶⁹Ga", "count": 1, "place_Å": "0.16 -1.28 -3.05", "from_the_nearest_atom_with_the_most_spin_Å": 2.48, "neighbours": "3 As at 2.43 to 2.51 Å and 1 Ga at 2.48 Å", "spin_on_each_atom": {"HSE06": 0.133, "DD-PBE0": 0.122, "r²SCAN": 0.127, "PBEsol": 0.112, "PBEsol on the mesh": 0.093}, "spin_in_its_sphere_in_HSE06": {"s": 0.033, "p": 0.089, "d": 0.007}, "isotropic_a_MHz": {"HSE06": 488, "DD-PBE0": 437, "r²SCAN": 447, "PBEsol": 404, "PBEsol on the mesh": 340}, "axial_b_MHz": {"HSE06": 38.7, "DD-PBE0": 34.8, "r²SCAN": 38.6, "PBEsol": 30.8, "PBEsol on the mesh": 24.5}, "principal_values_in_HSE06_MHz": [566, 451, 447], "axis_of_b_in_HSE06": "0.53 0.49 0.69"}, {"nucleus": "⁷⁵As", "count": 1, "place_Å": "-1.21 -2.84 -1.63", "from_the_nearest_atom_with_the_most_spin_Å": 3.8, "neighbours": "4 Ga at 2.40 to 2.51 Å", "spin_on_each_atom": {"HSE06": 0.057, "DD-PBE0": 0.055, "r²SCAN": 0.057, "PBEsol": 0.053, "PBEsol on the mesh": 0.046}, "spin_in_its_sphere_in_HSE06": {"s": 0.004, "p": 0.027, "d": 0.001}, "isotropic_a_MHz": {"HSE06": 81.2, "DD-PBE0": 67.2, "r²SCAN": 85.1, "PBEsol": 60.1, "PBEsol on the mesh": 61.4}, "axial_b_MHz": {"HSE06": 19.4, "DD-PBE0": 18.8, "r²SCAN": 19.7, "PBEsol": 17.9, "PBEsol on the mesh": 14.9}, "principal_values_in_HSE06_MHz": [120, 62.7, 60.8], "axis_of_b_in_HSE06": "0.66 0.64 -0.40", "quadrupole_coupling_eQVzz/h_MHz": {"HSE06": -34.6, "DD-PBE0": -33.0, "r²SCAN": -33.6, "PBEsol": -31.2, "PBEsol on the mesh": -31.3}, "η_in_HSE06": 0.88}, {"nucleus": "⁷⁵As", "count": 1, "place_Å": "4.33 2.76 -1.58", "from_the_nearest_atom_with_the_most_spin_Å": 4.12, "neighbours": "4 Ga at 2.45 to 2.50 Å", "spin_on_each_atom": {"HSE06": 0.063, "DD-PBE0": 0.061, "r²SCAN": 0.063, "PBEsol": 0.059, "PBEsol on the mesh": 0.052}, "spin_in_its_sphere_in_HSE06": {"s": 0.003, "p": 0.033, "d": 0.001}, "isotropic_a_MHz": {"HSE06": 65.7, "DD-PBE0": 54.4, "r²SCAN": 70.0, "PBEsol": 51.0, "PBEsol on the mesh": 52.9}, "axial_b_MHz": {"HSE06": 22.6, "DD-PBE0": 22.1, "r²SCAN": 23.0, "PBEsol": 21.4, "PBEsol on the mesh": 17.9}, "principal_values_in_HSE06_MHz": [111, 44.2, 41.9], "axis_of_b_in_HSE06": "0.62 0.70 0.36", "quadrupole_coupling_eQVzz/h_MHz": {"HSE06": 19.7, "DD-PBE0": 19.4, "r²SCAN": 19.7, "PBEsol": 18.6, "PBEsol on the mesh": 20.0}, "η_in_HSE06": 0.78}, {"nucleus": "⁶⁹Ga", "count": 1, "place_Å": "-2.31 1.36 2.27", "from_the_nearest_atom_with_the_most_spin_Å": 5.2, "neighbours": "3 As at 2.50 to 2.63 Å and 1 Ga at 2.80 Å", "spin_on_each_atom": {"HSE06": -0.006, "DD-PBE0": -0.003, "r²SCAN": -0.005, "PBEsol": -0.001, "PBEsol on the mesh": -0.001}, "spin_in_its_sphere_in_HSE06": {"s": -0.004, "p": -0.003, "d": 0.001}, "isotropic_a_MHz": {"HSE06": -62.4, "DD-PBE0": -41.4, "r²SCAN": -51.3, "PBEsol": -27.0, "PBEsol on the mesh": -22.0}, "axial_b_MHz": {"HSE06": -1.22, "DD-PBE0": -0.9, "r²SCAN": -1.24, "PBEsol": -0.7, "PBEsol on the mesh": -0.63}, "principal_values_in_HSE06_MHz": [-64.9, -61.6, -60.8], "axis_of_b_in_HSE06": "-0.46 0.71 0.54"}, {"nucleus": "⁶⁹Ga", "count": 1, "caution": "Some of these results are doubtful; see the notes after them.", "place_Å": "2.98 -1.31 -0.17", "from_the_nearest_atom_with_the_most_spin_Å": 2.41, "neighbours": "1 Ga at 2.41 Å and 3 As at 2.45 to 2.50 Å", "spin_on_each_atom": {"HSE06": 0.021, "DD-PBE0": 0.02, "r²SCAN": 0.019, "PBEsol": 0.018, "PBEsol on the mesh": 0.031}, "spin_in_its_sphere_in_HSE06": {"s": 0.003, "p": 0.007, "d": 0.005}, "isotropic_a_MHz": {"HSE06": 44.3, "DD-PBE0": 40.2, "r²SCAN": 52.8, "PBEsol": 31.7, "PBEsol on the mesh": 85.3}, "axial_b_MHz": {"HSE06": 5.77, "DD-PBE0": 4.54, "r²SCAN": 5.33, "PBEsol": 3.22, "PBEsol on the mesh": 7.13}, "principal_values_in_HSE06_MHz": [55.8, 39.3, 37.7], "axis_of_b_in_HSE06": "0.78 -0.19 0.60", "notes_on_the_results": {"caution": ["Between the one k-point and the mesh, PBEsol differs by over a third in this shell's largest hyperfine coupling, so every method is rough there."]}}, {"nucleus": "⁷⁵As", "count": 1, "place_Å": "1.54 2.80 -4.40", "from_the_nearest_atom_with_the_most_spin_Å": 4.21, "neighbours": "4 Ga at 2.45 to 2.47 Å", "spin_on_each_atom": {"HSE06": 0.025, "DD-PBE0": 0.024, "r²SCAN": 0.024, "PBEsol": 0.022, "PBEsol on the mesh": 0.031}, "spin_in_its_sphere_in_HSE06": {"s": 0.001, "p": 0.012, "d": 0.001}, "isotropic_a_MHz": {"HSE06": 26.5, "DD-PBE0": 23.5, "r²SCAN": 28.7, "PBEsol": 21.9, "PBEsol on the mesh": 24.6}, "axial_b_MHz": {"PBEsol": 7.43, "PBEsol on the mesh": 10.8}, "principal_values_in_HSE06_MHz": [44.4, 18.4, 16.9], "axis_of_b_in_HSE06": "-0.23 0.78 -0.58", "quadrupole_coupling_eQVzz/h_MHz": {"HSE06": 14.5, "DD-PBE0": 14.7, "r²SCAN": 14.9, "PBEsol": 14.3, "PBEsol on the mesh": 16.3}, "η_in_HSE06": 0.92}], "agreement_between_methods": {"about": "Each is against HSE06. The overlap is 1 − Σ|s − s′|/Σ(|s| + |s′|) over all atoms, and is 1 where their spins are the same. The counts and the mean are over the shells above that have a principal value of 5 MHz or more in HSE06, and the mean is of the changes' sizes, in the principal value whose axis lies nearest to that of HSE06's largest.", "DD-PBE0": {"overlap_of_the_atoms'_spins": 0.94, "shells_with_the_same_sign_of_a": "8 of 8", "same_strongest_shell": false, "mean_change_in_the_largest_principal_value_percent": 16}, "r²SCAN": {"overlap_of_the_atoms'_spins": 0.96, "shells_with_the_same_sign_of_a": "8 of 8", "same_strongest_shell": false, "mean_change_in_the_largest_principal_value_percent": 10}, "PBEsol": {"overlap_of_the_atoms'_spins": 0.88, "shells_with_the_same_sign_of_a": "8 of 8", "same_strongest_shell": false, "mean_change_in_the_largest_principal_value_percent": 30}}, "host_crystal": {"space_group": "F-43m", "primitive_cell_Å": ["2.8340 -2.8341 0.0000", "-2.8340 0.0000 -2.8340", "2.8340 2.8341 0.0000"], "supercell_matrix": [[3, 6, 3], [3, 0, 3], [3, 0, -3]], "nearest_image_Å": 17}, "run_times": ["a rough start in PBEsol or PBEsol+U, an HSE06 relaxation, and the couplings in HSE06 and then in the three other methods, and in PBEsol on a mesh, in VASP (215 atoms): 5,820 s on 32 vCPUs (Intel Xeon)."]}